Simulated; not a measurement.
{"formula": "Pd2PtP", "space_group": "Pnma", "property": "relaxed structure and formation energy", "method": {"name": "r²SCAN", "program": "our DFT code", "known_error": "On compounds other than oxides and halides in our tests, it missed measured formation enthalpies by 0.06 eV per atom and volumes by 1.6% on average. Its competing phases and elements may have used any of our builds. Put on one zero, their energies agreed within 0.13 meV per atom in nine of ten, but about one magnetic run in fifty ended in another state."}, "notes": ["A learned potential took the relaxation's first steps, and DFT finished it. No distortion of lower symmetry was looked for, except any that an order of spins or orbitals brings, so the crystal may be unstable against one.", "The values with spin–orbit coupling rest on a further run, with no atom moved. All the others leave it out. In our tests on six compounds, our DFT code and VASP differed by 0.01 eV per atom on average in the coupling's effect on the formation energy.", "The hull is built from a list of measured and predicted phases of these elements, in the same method. Most of those were relaxed by a learned potential and then loosely by DFT, which in a few left the potential's cell as it was.", "In our tests the cohesive energies of 22 transition metals missed by 0.4 eV per atom on average, and a compound carries its elements' errors in proportion.", "The states at the Fermi level are averaged over about 0.1 eV.", "The formation energy is relative to fcc Pd (ferromagnetic in r²SCAN, unlike the real metal; the moments lower that metal by about 10 meV per Pd atom), fcc Pt and black P (measured enthalpies usually start from red P or else from white P, which lies higher).", "Our list of phases has no other structure of this formula, so none was compared."], "structure": {"cell": {"a": 5.77, "b": 7.64, "c": 5.386}, "sites": [["Pd", "8d", 0.176, 0.0651, 0.1746], ["Pt", "4c", 0.0202, 0.25, 0.6321], ["P", "4c", 0.3856, 0.25, 0.4688]], "relaxed_in": "r²SCAN", "before_relaxation": {"source": "a calculated one from the Alexandria database", "space_group": "Pnma", "cell": {"a": 5.769, "b": 7.725, "c": 5.431}, "sites": [["Pd", "8d", 0.1782, 0.0642, 0.1747], ["Pt", "4c", 0.0186, 0.25, 0.6321], ["P", "4c", 0.3864, 0.25, 0.4672]]}}, "values": {"formation_energy_eV_per_atom": -0.444, "energy_above_hull_meV_per_atom": 27, "cohesive_energy_eV_per_atom": 4.76, "band_gap_eV": 0.0, "states_at_fermi_level_per_eV_per_atom": 0.37, "unenhanced_sommerfeld_coefficient_mJ_per_K2_per_mol_of_atoms": 0.87, "density_g_per_cm3": 12.28, "volume_Å3_per_atom": 14.84, "magnetic_order": "none", "formation_energy_with_spin_orbit_eV_per_atom": -0.424, "band_gap_with_spin_orbit_eV": 0.0, "states_at_fermi_level_with_spin_orbit_per_eV_per_atom": 0.36, "dimensions_of_bonding": 3, "is_polar": false, "nearest_neighbours_Å": {"Pt–P": 2.28, "Pd–P": 2.32}, "neighbours": {"Pd": "3 P (1 at 2.32, 1 at 2.44 and 1 at 2.67 Å), 6 Pd (1 at 2.82, 1 at 2.94 and 4 at 3.00 Å) and 4 Pt at 2.86 to 2.99 Å", "Pt": "2 P at 2.28 and 2.29 Å (133° apart) and 8 Pd at 2.86 to 2.99 Å", "P": "2 Pt at 2.28 and 2.29 Å and 6 Pd (2 at 2.32, 2 at 2.44 and 2 at 2.67 Å)"}, "shortest_distances_of_other_pairs_Å": {"Pt–Pt": 3.15}, "lowest_mixture_of_other_formulas": [{"formula": "Pd3P", "space_group": "Pnma", "share_of_atoms": 0.5, "formation_energy_eV_per_atom": -0.509, "structure_is_from": "the Materials Project"}, {"formula": "Pt5P2", "space_group": "C2/c", "share_of_atoms": 0.292, "formation_energy_eV_per_atom": -0.445, "structure_is_from": "the Materials Project"}, {"formula": "Pd3PtP", "space_group": "C2/m", "share_of_atoms": 0.208, "formation_energy_eV_per_atom": -0.413, "structure_is_from": "Alexandria"}], "energy_above_that_mixture_meV_per_atom": 27}, "notes_on_the_results": {"notes": ["Through its 3 P, Pd shares edges with 2 Pd, and corners with 11 Pd (Pd–P–Pd 71 to 141°). That count leaves out Pt.", "The relaxed crystal is itself among the listed phases, one from Alexandria.", "No lower state came from starting with parallel or opposed spins."]}, "run_times": {"relaxation_and_ground_state": ["The learned potential PET-MAD, first guess at the structure, which DFT may not use (16 atoms): 14 s on 4 vCPUs (Intel Xeon).", "Our DFT code, r²SCAN single point, 11 runs: from 16 s (16 atoms, 36 k-points, spin-polarised) to 1.7 min (16 atoms, 144 k-points, spin-polarised, light settings) on 4 vCPUs, summing to 9.4 min.", "Our DFT code, r²SCAN relaxation (16 atoms, 160 k-points, 7 steps): 11 s on 16 vCPUs (AMD EPYC 9R45).", "Our DFT code, r²SCAN single point with band energies (16 atoms, 200 k-points, bands at 180 k-points): 2.5 min on 4 vCPUs (Intel Xeon Platinum 8259CL).", "Our DFT code, r²SCAN single point with density of states (16 atoms, 90 k-points, 720-point k-mesh for the density of states): 52 s on 4 vCPUs (Intel Xeon Platinum 8259CL).", "Our DFT code, r²SCAN+SOC single point with density of states (16 atoms, 90 k-points, 720-point k-mesh for the density of states): 47 s on 16 vCPUs (Intel Xeon 6975P-C).", "Together these used 67 vCPU-minutes."]}}